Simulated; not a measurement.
{"formula": "Fe3Sn", "space_group": "Pmmn", "property": "orbital make-up of the electronic states", "method": {"name": "r²SCAN, with Löwdin's projections of the states", "program": "our DFT code", "known_error": "In our tests on 61 crystals, our DFT code and VASP agreed within 0.05 eV on a centre and 1 point on a share nine times in ten, but another choice of orbitals often changes a share by 10 to 60% of itself, and typically moves a centre by 0.1 eV, or by 0.3 for an early metal's d and 0.7 for a metal's p."}, "notes": ["Our DFT code projects the states on free atoms' orbitals, made orthogonal by Löwdin's method, and our own script averages over energy, so counts and shares are approximate.", "A shell's centre is the mean energy of the middle 80% of its filled states, over all its element's atoms, and its marks are the means around their 10% and 90% points. Its count includes its share of the bonds, so a formally empty shell has one too.", "Energies are from the Fermi level, and states are counted down to −12 eV, or −17 for Sn 5s and Sn 5p. A shell may have gaps between its marks, so its centre is a mean and needn't be a level. Weight in a distant band can pull a mark far out, and the centre too.", "Densities of states are of both spins, and are converged to about 5%, except beside narrow peaks and in dips. Those at the Fermi level are averaged over about 0.1 eV, so beside a steep edge they take in its tail.", "The rest of the states lies in shells that aren't named, such as most elements' outer s, or in no orbital, as between the atoms. Most metals' empty p shells aren't projected on, so their neighbours' counts and shares take in part of that weight.", "These states are calculated without spin–orbit coupling, which would split Sn 5p.", "The remaining notes are on the crystal's structure and ground state.", "r²SCAN puts the magnetic metals Cr, Fe and Co too low in energy beside many of their compounds, so one that has been made can seem unstable, most of all where that element is among its competing phases. r²SCAN puts grey tin, the reference for Sn, about 0.1 eV per atom too far below white tin, the metal (against the real difference in Mehl et al., arXiv:2010.07168). So a metal's formation energy can be about 0.1 eV too high for each Sn atom, as our fit to measured intermetallics also finds, with a wide scatter. That changes its energy above the hull only where elemental Sn is a competing phase.", "r²SCAN can give a metal moments that are too large, or that the real one lacks, and can choose the wrong order."], "values": {"filled_shells": {"Fe 3d": {"electrons_per_atom": 6.8, "centre_eV": -2.8, "lower_mark_eV": -4.7, "upper_mark_eV": -0.9}, "Sn 5s": {"electrons_per_atom": 1.5, "centre_eV": -8.55, "lower_mark_eV": -10.5, "upper_mark_eV": -3.3}, "Sn 5p": {"electrons_per_atom": 3.3, "centre_eV": -4.06, "lower_mark_eV": -6.7, "upper_mark_eV": -1.0}}, "states_at_the_fermi_level_per_eV_per_atom": 0.49, "mean_states_per_eV_per_atom_in_ranges_from_the_fermi_level": {"−1.5 to 0 eV": 0.75, "−0.3 to 0 eV": 0.59, "0 to 0.3 eV": 0.56, "0 to 1.5 eV": 0.78}, "shares_at_the_fermi_level_percent": {"Fe 3d": 72, "Sn 5p": 15, "Sn 5s": 3, "the rest": 11}, "states_at_the_fermi_level_per_eV_per_atom_of_its_element": {"Fe 3d": 0.47, "Sn 5s": 0.05, "Sn 5p": 0.3}}, "structure": {"origin_choice": 2, "cell": {"a": 4.385, "b": 5.364, "c": 4.815}, "sites": [["Fe", "2a", 0.25, 0.25, 0.2194], ["Fe", "4e", 0.25, 0.503, 0.646], ["Sn", "2b", 0.25, 0.75, 0.1424]], "relaxed_in": "r²SCAN", "starting_structure": "a guess, made by putting other elements into another crystal's structure, and relaxing or resizing it with learned potentials"}, "ground_state": {"method": "r²SCAN", "program": "our DFT code", "energy_above_hull_meV_per_atom": 115, "magnetic_order": "ferromagnetic"}, "notes_on_the_results": {"notes": ["Within 1.5 eV of the Fermi level the density of states, per eV and atom and averaged over about 0.1 eV, is highest (1.13) at +1.25 eV. Within 1.5 eV of the Fermi level it is lowest (0.49) at the Fermi level.", "The remaining notes are on the crystal's structure and ground state.", "Another structure of this formula, a measured one (COD 1538363) in space group P6_3/mmc, lies 50 meV per atom below the crystal."]}, "run_times": {"this_property": ["Our DFT code, r²SCAN single point with density of states (8 atoms, 448 k-points, 2,520-point k-mesh for the density of states, spin-polarised): 31 s on 16 vCPUs (AMD EPYC)."]}}